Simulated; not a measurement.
{"formula": "Hf5TiN5", "space_group": "C2/m", "property": "optical response and colour of a metal", "method": {"name": "r²SCAN", "program": "dft", "known_error": "In our tests on 21 metals, its reflectance near 633 nm missed the measured one by 4 percentage points in the median, but by 19 to 28 in copper, TiN and AuAl₂, and in an earlier test by 38 in VN."}, "notes": ["The spectrum is that of independent particles, without local fields or spin–orbit coupling. The free electrons' damping isn't calculated, but taken as 0.1 eV. The transitions between bands are smeared by 0.1 eV, and their lifetimes, which would smooth peaks and dips, are left out.", "A reflectance is a flat surface's at normal incidence, and the colour is that of its mirror reflection in daylight. They and ε are means over polarisations. The film is free-standing and has that mean ε, and the sunlight is AM1.5G. The sphere is far smaller than the wavelength, and a value for a range is a mean over photon energy.", "The lowest plasmon is taken as the first energy at which ε₁ rises through zero with an ε₂ under 2, or under 5 if that zero is sharp. The strongest peak of energy loss can lie far higher. Over 8 eV ε₁ often grazes zero, so the plasmon can be many eV wide, and another zero could have counted. Its energy hasn't been tested against measurement."], "structure": {"cell": {"a": 9.977, "b": 4.524, "c": 6.31, "beta": 108.8}, "sites": [["Hf", "2a", 0, 0, 0], ["Hf", "4i", 0.3313, 0, 0.1699], ["Hf", "4i", 0.332, 0, 0.6634], ["Ti", "2c", 0, 0, 0.5], ["N", "2d", 0, 0.5, 0.5], ["N", "4i", 0.1643, 0, 0.8279], ["N", "4i", 0.168, 0, 0.3388]], "relaxed_in": "r²SCAN", "starting_structure": "a calculated one from the Alexandria database"}, "values": {"unscreened_plasma_energy_of_free_electrons_eV": 3.92, "least_unscreened_plasma_energy_over_polarisations_eV": 3.42, "polarisation_of_plasmon_and_onset": "in the direction in which the crystal conducts best", "lowest_plasmon_eV": 19.78, "interband_onset_eV": null, "reflectance_percent": {"450 nm": 52, "550 nm": 50, "633 nm": 56, "650 nm": 59}, "permittivity_at_633_nm": {"ε1": -5.9, "ε2": 11}, "interband_ε2": {"0.5 eV": 94, "0.75 eV": 57, "1 eV": 41, "1.25 eV": 28, "1.5 eV": 22, "2 eV": 10, "3 eV": 9.1, "5 eV": 4.9}, "plasmonic_quality_−ε1/ε2_at_633_nm": 0.55, "colour_CIELAB": {"L*": 77, "a*": 4, "b*": -1, "C*": 4}, "sunlight_absorbed_by_an_opaque_piece_percent": 38, "daylight_through_a_10_nm_film_percent": 36, "width_of_hyperbolic_range_eV": 0.0, "absorption_of_a_small_sphere_in_water_um2_per_um3": {"400 to 700 nm": 23, "700 to 1350 nm": 5.3}, "mean_interband_ε2_from_800_to_2500_nm": 44}, "ground_state": {"method": "r²SCAN", "program": "dft", "energy_above_hull_meV_per_atom": 71, "magnetic_order": "none"}, "notes_on_the_results": {"notes": ["The free electrons' plasma energy is 3.92 eV (4.4 at 23° from c, 3.8 along b and 3.4 at 42° from a). The plasmon is given for light polarised in the direction in which the crystal conducts best. That polarisation's ε₁ first rises through zero at 2.22 eV, but with an ε₂ of 12 that is too damped to count as a plasmon. The lowest zero that is sharp, or has little loss, is the plasmon at 19.78 eV.", "For light polarised in the direction in which the crystal conducts best, the ε₂ of the transitions between bands is already over 1 at 0.3 eV, the lowest energy that is looked at, so no onset is given. A clear window, in which it stays under 1 just above the plasmon, is looked for only where the plasmon lies under 5 eV.", "At 633 nm, by axis, ε is −14 + 12i at 47° from c, −3.7 + 10i at 28° from a and −0.13 + 10i along b. Depending on the polarisation, the reflectance runs from 43 to 73%, a contrast of 30 points.", "Between 0.5 and 5 eV, a small sphere of it in water absorbs with its most prominent peak at 3.50 eV, where its cross-section for each volume is 54 μm² per μm³ and ε is −1.8 + 4.9i for the polarisation that absorbs most. The sphere's plasmon needs ε₁ near −3.5 and a small ε₂.", "From 1.97 eV to 2.84 eV, ε₁ is negative for one polarisation and positive for another, and that is the widest of several such stretches. But to count as hyperbolic it has to be larger in size than ε₂ in both, and no such range is 0.05 eV wide. Within that stretch it comes nearest at 2.56 eV, where ε is −6.3 + 11i at 38° from c and 4.1 + 13i along b."]}, "run_times": {"this_property": ["r²SCAN single point with independent-particle optics (11 atoms, 480 k-points, 74 empty bands): 35 min on 16 vCPUs (AMD EPYC)."]}}